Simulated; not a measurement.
{"fragment": "SiH3", "formula": "SiH3", "covered_by": "(EtCp)*, 3 in the cell, or 1.9 a nm²", "abbreviations": {"EtCp": "ethylcyclopentadienyl, C7H9"}, "face": "δ-Ni₂Si(100)", "about": "Part of a network of reactions for the thermal atomic layer deposition of Ni2Si on itself. The slab was cut from the crystal at rev-vdW-DF2's lattice (a = 5.016, b = 3.715, c = 7.040 Å), and is 6.9 Å thick, with its lowest 44% of atoms held and Ni outermost. In rev-vdW-DF2 it had the lowest surface energy, by only 1 to 3%, of 57 endings of 9 low-index faces that aren't polar, each in its smallest cell, at chemical potentials midway between those of the film's equilibria with its two neighbouring solids. In rev-vdW-DF2's tests of this slab with Cl, CO and an adatom, a finer k-mesh than the energies' moved an energy of adsorption by up to 0.007 eV (0.5%), a wider cell (where the site was the same) by 0.009 eV (0.7%), and more held layers by 0.07 eV (5.0%), where the percentages are of those energies' mean size. The film is taken to be this form of the crystal, though it may grow in another, or be amorphous.", "method": "Plane-wave PAW DFT in our DFT code. rev-vdW-DF2 made the structures and vibrations, from starts that learned potentials proposed, and r²SCAN+rVV10, optB88-vdW and RPBE are single points on those structures. optB88-vdW is close kin to rev-vdW-DF2, so their agreement shows little. RPBE has no dispersion, so it binds large fragments too weakly, to the slab and to each other. A star marks what is adsorbed. Energies are electronic, with no zero-point energy unless they say so. PET-MAD ran with D3 dispersion. The slab is Ni72Si36, with its lowest 48 atoms held, in a cell of 1.57 nm² by 25 Å, with a dipole correction. Its k-mesh is 2×2 shifted for structures and 2×2 shifted for energies, which are extrapolated from a Gaussian smearing of 0.2 eV. Each energy had a search for lower electronic states. rev-vdW-DF2's also tested for a magnet, and the other methods have spin only where it found one. In a bond or a structure the slab's atoms are marked (s) and the layer's (l), and z is from the slab's highest atom under the layer alone. Atoms count as bonded within 1.22 times the sum of their covalent radii plus 0.1 Å, and hollows of different stacking aren't told apart. Wavenumbers are with the slab held still, so by the reduced mass the stretch of a bond to one of its atoms is too low, by up to about half where that atom is much the lighter. The layer is held still too, so the stretch of a heavy atom's bond to one of its light atoms can be several times too low. The layer's copies are spectators, and whatever the equation names is added to them. Every structure has that same count, which stay whole on the slab but are arranged anew, and its energy is taken against the layer alone, as its own search arranged it, which needn't be the lowest way. What is added can squeeze the spectators into the rest of a small cell, which can cost more than on a wide face at this coverage. Only a metal atom that is added, bare or in a complex, may bond to spectators, and not if one of its ligands is their like. Any other bond to one counts as another species, and so as another step. Whether such a layer would form, or last at a process's temperature, isn't tested here.", "the_layer_alone_in_rev-vdW-DF2": {"copies_by_their_bonds": {"C to 1 Ni (×4)": 3}}, "known_errors": ["Against 9 binding energies of H, O and small molecules on Ru, Rh and Ir, derived from measurements, the mean absolute error was 0.33 eV (29% of the mean size) in rev-vdW-DF2, 0.49 (43%) in r²SCAN+rVV10, 0.33 (29%) in optB88-vdW and 0.29 (25%) in RPBE. In rev-vdW-DF2, all of them were too strong. RPBE's error is mostly that of NH₃ and two alkanes, which it binds too weakly or not at all. In rev-vdW-DF2, 7 differences between them of over 0.2 eV (0.61 on average) were 25% off, and 100% had the right sign. So rev-vdW-DF2 missed our pass mark (0.2 eV and 25%, with differences under 50% off and 85% right in sign). Trends between faces are barely tested. No measured case had a halogen, a precursor or a large ligand, or was on Mo or a compound.", "That check is of clean faces. Among spectators only two values were checked, water's binding among O on Ru and CO's barrier to burning among O on Rh (with 0.44 of a layer, against the measured 0.5), and the mean absolute error was 0.18 eV (20% of the mean size) in rev-vdW-DF2, 0.33 (37%) in r²SCAN+rVV10, 0.18 (21%) in optB88-vdW and 0.27 (30%) in RPBE. These are too few for a pass.", "A lower arrangement may exist. A fragment that is no step's reactant has seldom had such a start.", "Of 161 random states and tops on covered faces, a search twice as long from another seed found one lower by over 0.1 eV for 29 (18%), by 1.12 eV at most, and only a higher one for 25. It found one for 1 of the 2 that had none.", "In 14 random cases with no spin in the narrower cells, VASP's r²SCAN+rVV10 gave the saddles' heights over their two ends within 0.008 eV of this program's on average (1.0% of their mean size), and 0.04 eV at worst."], "search": "The learned potential PET-MAD relaxed 56 starts, and then 64 changes to the lowest. Some were set aside, as it bonded to a spectator (7 starts); a spectator rose out of contact with the slab (2 starts). Another learned potential relaxed the lowest again. DFT relaxed 4 of the proposed structures.", "reaction": "SiH4(g) → SiH3* + 0.5 H2(g)", "its_energy_eV": {"covered": {"rev-vdW-DF2": -1.03, "r²SCAN+rVV10": -1.31, "optB88-vdW": -0.97, "RPBE": -0.19, "range": "1.12 eV, 128% of their mean size (0.34 eV without RPBE)", "signs": "agree"}, "clean": {"rev-vdW-DF2": -1.87, "r²SCAN+rVV10": -2.19, "optB88-vdW": -1.64, "RPBE": -1.3}}, "rise_from_the_clean_face_eV": {"rev-vdW-DF2": 0.84, "r²SCAN+rVV10": 0.88, "optB88-vdW": 0.67, "RPBE": 1.11, "range": "0.44 eV, 50% of their mean size (0.21 eV without RPBE)", "signs": "agree"}, "in_rev-vdW-DF2": {"bonded": "Si to 2 Ni; H to 1 Ni", "bonded_on_the_clean_face": "Si to 3 Ni; H to 1 Ni (×2)", "bonds_to_the_slab_Å": {"Si1–Ni(s)": [2.27, 2.3], "H4–Ni(s)": [1.62]}, "own_bonds_Å": {"Si1–H2": 1.51, "Si1–H3": 1.51, "Si1–H4": 1.67}, "bader_charge_e": 0.01, "bader_charges_e": {"Si1": 1.85, "H2": -0.66, "H3": -0.66, "H4": -0.53}, "work_function_eV": {"the_layer_alone": 3.83, "with_it": 3.93}, "wavenumbers_cm-1": "83 175 308 345 479 597 696 929 1192 1487 2064 2066", "to_the_nearest_spectators_Å": ["H2–H(l) 3.11", "Si1–H(l) 3.69", "Si1–H(l) 3.94"], "structure_Å": "Si1 0.00 0.00 1.51; H2 1.17 -0.37 2.38; H3 -0.85 0.90 2.36; H4 -0.89 -1.41 1.62; Ni(s) 0.42 0.65 -0.62; Ni(s) -0.92 -1.47 0.00; H(l) 3.70 -2.10 1.82; H(l) 0.69 3.61 1.92; H(l) -3.86 -0.11 2.29"}, "notes": ["Some of the clean face's values are from a cell of another width."], "run_times": ["a search for a fragment's layers with the learned potential PET-MAD (236 atoms): 8,071 s on 16 vCPUs (AMD EPYC).", "anneals by molecular dynamics, and relaxations with a learned potential, and not DFT (156 atoms): 125 s on one shared H100.", "relaxations with a learned potential, and not DFT, 2 runs (156 to 160 atoms): 2 to 3 s each on one shared H100.", "rev-vdW-DF2 relaxation of a slab in our DFT code, 8 runs (156 to 160 atoms): 302 to 996 s each on 16 vCPUs (AMD EPYC, Intel Xeon).", "rev-vdW-DF2 single point on a slab in our DFT code, with a search for lower electronic states, 5 runs (156 to 160 atoms): 86 to 799 s each on 16 vCPUs (AMD EPYC).", "a search for a fragment's poses with the learned potential PET-MAD (112 atoms): 232 s on 16 vCPUs (AMD EPYC).", "a search for a fragment's poses among spectators with the learned potential PET-MAD (160 atoms): 1,493 s on 16 vCPUs (AMD EPYC).", "r²SCAN+rVV10 single point on a slab in our DFT code, with a search for lower electronic states, 2 runs (156 to 160 atoms): 292 to 382 s each on 16 vCPUs (AMD EPYC).", "optB88-vdW single point on a slab in our DFT code, with a search for lower electronic states, 2 runs (156 to 160 atoms): 71 to 83 s each on 16 vCPUs (AMD EPYC).", "RPBE single point on a slab in our DFT code, with a search for lower electronic states, 2 runs (156 to 160 atoms): 72 to 75 s each on 16 vCPUs (AMD EPYC).", "rev-vdW-DF2 force constants of an adsorbate by finite differences in our DFT code (160 atoms): 1,003 s on 16 vCPUs (AMD EPYC)."]}